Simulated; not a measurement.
{"formula": "Ba3La2Ti2Nb2O15", "space_group": "P-3m1", "property": "effective masses", "method": {"name": "r²SCAN without spin–orbit coupling or phonons, as the bare bands' conductivity masses, averaged over each edge's carriers at 300 K", "program": "The DFT code and BoltzTraP2 26.3.1", "known_error": "We have no test on bands as narrow as its holes', whose masses depend strongly on the functional, and whose real carriers often hop as small polarons, while in our tests the electrons' masses of 12 semiconductors were 8% off HSE06's."}, "notes": ["A carrier's mass is the harmonic mean over directions.", "The distance to the next band is the least at one k-point, among the states within 0.1 eV of the edge.", "Values are capped at 50 mₑ. A heavier mass is only rough, and the interpolation's noise can make it far too light.", "The remaining notes are on the crystal's structure and ground state.", "The gap in r²SCAN is typically 20 to 30% too narrow, by our tests."], "structure": {"cell": {"a": 5.666, "c": 11.586}, "sites": [["Ba", "1a", 0, 0, 0], ["Ba", "2d", "1/3", "2/3", 0.4231], ["La", "2d", "1/3", "2/3", 0.7877], ["Ti", "2d", "1/3", "2/3", 0.0976], ["Nb", "2c", 0, 0, 0.3078], ["O", "3e", 0.5, 0, 0], ["O", "6i", 0.169, 0.831, 0.1927], ["O", "6i", 0.1706, 0.8294, 0.6197]], "relaxed_in": "r²SCAN", "starting_structure": "a calculated one from the Materials Project"}, "values": {"electron_mass_mₑ": 1.9, "electron_masses_by_direction_mₑ": {"in the ab plane": 1.3, "along c": "over 50"}, "electron_density_of_states_mass_mₑ": 3.5, "effective_density_of_conduction_states_at_300_K_per_cm3": 1.6e+20, "conduction_bottom_at": "Γ", "distance_to_the_next_conduction_band_eV": 0.0, "hole_mass_mₑ": 4.7, "hole_masses_by_direction_mₑ": {"in the ab plane": 3.5, "along c": 14}, "hole_density_of_states_mass_mₑ": 11, "effective_density_of_valence_states_at_300_K_per_cm3": 9.6e+20, "valence_top_at": "A", "distance_to_the_next_valence_band_eV": 0.0}, "ground_state": {"method": "r²SCAN", "program": "dft", "energy_above_hull_meV_per_atom": 28, "magnetic_order": "none"}, "notes_on_the_results": {"notes": ["Electrons, whose edge lies at Γ: 1.26 mₑ in the ab plane and 93 along c, with a harmonic mean of 1.87. Their density-of-states mass, with all bands and valleys, is 3.49 mₑ. At the edge's own wavevector, the next band lies 0.05 eV higher. Among the states within 0.1 eV of the edge, that vertical distance falls to zero."]}, "run_times": {"this_property": ["r²SCAN single point with band energies, 6 runs (24 atoms, 36 k-points): from 8 s (bands at 31 k-points) to 40 s (bands at 320 k-points) on 16 vCPUs (AMD EPYC), summing to 2.5 min.", "BoltzTraP2, band interpolation and Boltzmann transport (24 atoms, 11 bands, 574 irreducible k-points): 27 s on 4 vCPUs (AMD EPYC).", "Together these used 42 vCPU-minutes."]}}